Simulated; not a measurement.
{"formula": "NaTaO3", "space_group": "Pm-3m", "property": "refractive index and optical absorption", "method": {"name": "r²SCAN by independent particles, moved to HSE06's gap, without excitons, local fields, phonons or spin–orbit coupling", "program": "dft", "known_error": "In our tests on 54 crystals with direct gaps over 1.2 eV, it missed the refractive index measured below the gap by 3% on average, while Abbe numbers were about a quarter too high, and absorption near the edge was often only half the measured."}, "notes": ["The onsets share the error of HSE06's gap. In our tests on 25 oxides of early transition metals to which it gave 2 to 4 eV, HSE06 missed the measured gap, mostly an edge of absorption, by 0.4 eV on average, and was usually too wide.", "The remaining notes are on the crystal's structure and ground state.", "A measured crystal that otherwise matches it is reported with a distortion to a lower symmetry, which the calculated one lacks.", "The gap in r²SCAN is typically 20 to 30% too narrow, by our tests.", "With spin–orbit coupling a gap in r²SCAN is usually too narrow, so it needn't be nearer the real one than the gap without."], "caution": "Some of these results are doubtful; see the notes after them.", "structure": {"cell": {"a": 3.945}, "sites": [["Na", "1a", 0, 0, 0], ["Ta", "1b", 0.5, 0.5, 0.5], ["O", "3c", 0, 0.5, 0.5]], "relaxed_in": "r²SCAN", "starting_structure": "a calculated one from the Materials Project"}, "values": {"refractive_index_at_long_wavelengths": 2.05, "electronic_permittivity": 4.19, "refractive_index_at_589_nm": 2.11, "abbe_number": 23, "onset_of_direct_absorption_at_1_per_μm_eV": 4.57, "onset_above_band_gap_eV": 0.81, "onset_of_direct_absorption_at_10_per_μm_eV": 4.69, "direct_absorption_at_589_nm_per_μm": 0, "efficiency_of_an_ideal_solar_cell_0.5_μm_thick_by_direct_absorption_percent": 0.0}, "ground_state": {"method": "r²SCAN", "program": "dft", "energy_above_hull_meV_per_atom": 24, "magnetic_order": "none"}, "notes_on_the_results": {"notes": ["Every transition is moved up by 0.98 eV, which makes the least direct gap 4.55 eV, as in HSE06. The band gap in HSE06 is 3.76 eV, and without phonons nothing is absorbed between the two.", "The transition across r²SCAN's least direct gap, at Γ, is allowed: its Kane energy 2|p|²/m is 1.90 eV, as a mean over polarisations. Several states lie at each end, and the Kane energy is summed over those at one end.", "Up to 12 eV, the mean ε₂, smoothed by 0.1 eV, has peaks of 6.3 at 7.8 eV and 3.9 at 11.4 eV.", "Spin–orbit coupling, which is left out, narrows the least direct gap by 0.24 eV, and may move the onsets by as much.", "The remaining notes are on the crystal's structure and ground state.", "The crystal lies 24 meV per atom above another structure of this formula, a measured one (COD 2310716) in space group Pnma."]}, "run_times": {"this_property": ["HSE06 single point (5 atoms, 128 k-points): 8 s on 16 vCPUs (AMD EPYC).", "r²SCAN single point with independent-particle optics (5 atoms, 256 k-points, 40 bands, k·p interpolation between the k-points): 13 s on 4 vCPUs (AMD EPYC).", "r²SCAN single point with independent-particle optics (5 atoms, 256 k-points, 1 k-point for the optics, 15 empty bands): 4 s on 4 vCPUs (AMD EPYC).", "Together these used 3.3 vCPU-minutes."]}}